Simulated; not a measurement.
{"formula": "HfGe2", "space_group": "Cmcm", "property": "optical response and colour of a metal", "method": {"name": "r²SCAN", "program": "dft", "known_error": "In our tests on 21 metals, its reflectance near 633 nm missed the measured one by 4 percentage points in the median, but by 19 to 28 in copper, TiN and AuAl₂, and in an earlier test by 38 in VN."}, "notes": ["The spectrum is that of independent particles, without local fields or spin–orbit coupling. The free electrons' damping isn't calculated, but taken as 0.1 eV. The transitions between bands are smeared by 0.1 eV, and their lifetimes, which would smooth peaks and dips, are left out.", "A reflectance is a flat surface's at normal incidence, and the colour is that of its mirror reflection in daylight. They and ε are means over polarisations. The film is free-standing and has that mean ε, and the sunlight is AM1.5G. The sphere is far smaller than the wavelength, and a value for a range is a mean over photon energy.", "The lowest plasmon is taken as the first energy at which ε₁ rises through zero with an ε₂ under 2, or under 5 if that zero is sharp. The strongest peak of energy loss can lie far higher. Over 8 eV ε₁ often grazes zero, so the plasmon can be many eV wide, and another zero could have counted. Its energy hasn't been tested against measurement."], "values": {"unscreened_plasma_energy_of_free_electrons_eV": 3.88, "least_unscreened_plasma_energy_over_polarisations_eV": 2.45, "polarisation_of_plasmon_and_onset": "along c", "lowest_plasmon_eV": 18.52, "interband_onset_eV": null, "reflectance_percent": {"450 nm": 53, "550 nm": 56, "633 nm": 57, "650 nm": 58}, "permittivity_at_633_nm": {"ε1": 5.6, "ε2": 27}, "interband_ε2": {"0.5 eV": 49, "0.75 eV": 39, "1 eV": 34, "1.25 eV": 32, "1.5 eV": 30, "2 eV": 27, "3 eV": 21, "5 eV": 14}, "colour_CIELAB": {"L*": 80, "a*": 1, "b*": 3, "C*": 3}, "sunlight_absorbed_by_an_opaque_piece_percent": 42, "daylight_through_a_10_nm_film_percent": 18, "width_of_hyperbolic_range_eV": 0.0, "absorption_of_a_small_sphere_in_water_um2_per_um3": {"400 to 700 nm": 10, "700 to 1350 nm": 3.6}, "mean_interband_ε2_from_800_to_2500_nm": 36}, "structure": {"cell": {"a": 3.788, "b": 15.047, "c": 3.746}, "sites": [["Hf", "4c", 0, 0.1065, 0.25], ["Ge", "4c", 0, 0.4409, 0.25], ["Ge", "4c", 0, 0.7498, 0.25]], "relaxed_in": "r²SCAN", "starting_structure": "a measured one from the Crystallography Open Database"}, "ground_state": {"method": "r²SCAN", "program": "dft", "energy_above_hull_meV_per_atom": 0, "magnetic_order": "none"}, "notes_on_the_results": {"notes": ["The free electrons' plasma energy is 3.88 eV (4.4 along a, 2.5 along b and 4.5 along c). The plasmon is given for light polarised along c, where the crystal conducts best. That polarisation's ε₁ first rises through zero at 0.89 eV, but with an ε₂ of 41 that is too damped to count as a plasmon. The lowest zero that is sharp, or has little loss, is the plasmon at 18.52 eV.", "For light polarised along c, the ε₂ of the transitions between bands is already over 1 at 0.3 eV, the lowest energy that is looked at, so no onset is given. A clear window, in which it stays under 1 just above the plasmon, is looked for only where the plasmon lies under 5 eV.", "At 633 nm, by axis, ε is −3.5 + 27i along a, 19 + 27i along b and 1.8 + 27i along c. Depending on the polarisation, it reflects 61% along a, 54% along b and 58% along c, a contrast of 7 points.", "The absorption of a small sphere of it in water has no strong, clear peak between 0.5 and 5 eV, but rises to 38 μm² per μm³ by 5 eV. The sphere's plasmon needs ε₁ near −3.5 and a small ε₂.", "From 2.94 eV to 4.12 eV, ε₁ is negative for one polarisation and positive for another, and that is the widest of several such stretches. But to count as hyperbolic it has to be larger in size than ε₂ in both, and no such range is 0.05 eV wide. Within that stretch it comes nearest at 3.76 eV, where ε is 3.3 + 16i along a, −3.8 + 18i along b and 0.69 + 21i along c."]}, "run_times": {"this_property": ["r²SCAN single point with independent-particle optics (6 atoms, 512 k-points, 42 empty bands): 14 min on 4 vCPUs (AMD EPYC)."]}}